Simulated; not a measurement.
{"conductor": "Co (fcc)", "space_group": "Fm-3m (225)", "shape": "a free-standing (111) film", "atoms_in_the_bare_cut's_repeat": "Co", "nominal_thickness_nm_at_PBEsol's_lattice": 0.2, "series": ["The (111) films of Co (fcc)"], "about": "The ballistic conductance counts the channels that are open along the current, with the atoms at rest. It's the most that this perfect periodic structure could pass, with ideal contacts, and isn't a resistivity: a real line conducts far less once it's longer than a mean free path, and roughness can scatter its surface's states most.", "method": "Plane-wave PAW DFT in VASP, in PBEsol, r²SCAN and RPBE, at 450 eV, with the datasets Co, about 15 Å of vacuum and no dipole correction. The structure is PBEsol's, and in r²SCAN and RPBE it's scaled evenly to that method's own bulk volume, without being relaxed again. The self-consistent run, which gives the work function, has a Gaussian smearing of 0.06 eV, and k-points that span 60 Å or more. In its fixed potential we took the bands and their slopes at 1208 k-points in PBEsol, on a mesh that is 3 times as fine near the Fermi level. Our own script then continued each level linearly across its cell of that mesh, found the chemical potential at 300 K, and averaged the number of open channels over the electrons' energies. The bulk's values are calculated likewise, along the same direction. The nominal thickness is that of a layer that holds the conductor's atoms at the bulk's mean volume for an atom. The excess energy is at 0 K, over as much of the bulk crystal as its atoms make. 1 fΩ m² is 10⁻¹⁵ Ω m², and one quantum is 77.5 µS.", "structure_found_by": "It's a flat cut through the crystal. It keeps PBEsol's bulk lattice along its plane, in the shortest repeat. PBEsol relaxed all its atoms, both as cut and from a shaken start with no symmetry. The shaken one ended no lower, to within 3 meV, so PBEsol then relaxed the other. Longer repeats and other packings weren't searched, so it needn't be the lowest form, and a real film might reconstruct or break up. PBEsol's relaxation has 0.1 eV of smearing, and k-points that span 40 Å or more. With those it also tried a start with parallel moments. As in the bulk, it was relaxed with moments, and the lowest state was kept. The other methods start from its moments. Each method's final run also started from larger moments, whose state is taken, with no further relaxation, if it's over 3 meV lower. Another magnetic order may be lower still.", "tests": "Our sums gave free electrons' exact conductance within 1% in one, two and three dimensions, but they can miscount at a node or a small gap, usually upwards, unless the mesh there is very fine. Several metals' bulk conductances are within about 1% of those that a second code, our DFT code, gave by another method, and CoSi's and CuAl2's within 3%. A finer mesh moved most tested bulks' by at most about 1%. In seven films, of Cu, Ru, Mo, NiAl, MoP, CoSi and NbAs, a cutoff of 600 eV, 5 Å more vacuum, denser k-points or a finer mesh for the bands moved r²SCAN's conductance by at most 1.1%, its excess energy by 0.4% and its work function by 0.03 eV (0.7%). ", "lab_check": "The conductance hasn't been checked against measurements. The work functions missed our check, on 24 clean faces of ten elements, in films of 1.5 nm or more, against Derry, Kern and Worth's recommended values (as arXiv:1902.07811 quotes them). On average r²SCAN's were 0.28 eV (5.9%) off, PBEsol's 0.20 eV (4.2%) and RPBE's 0.41 eV (8.7%), mostly too low, where our mark was 5%. Their changes between faces were 38 to 43% off, against a mark of 35%, though about 89% had the right sign.", "results": {"PBEsol": {"ballistic_conductance_along": {"[10-1]": {"in_quanta_of_2e2_over_h_per_nm_of_width": 8.12, "per_area_of_the_cross_section_per_fOhm_m2": 3.15, "the_bulk's_per_fOhm_m2": 1.66, "over_the_bulk's": 1.89, "quanta_with_the_chemical_potential_shifted_by_eV": {"-0.2": 7.61, "-0.1": 7.88, "+0.1": 8.26, "+0.2": 8.27}, "percent_in_the_up_spin": 22, "conductivity_over_the_bulk's_if_all_states_had_one_lifetime": 2.1}, "[1-21]": {"in_quanta_of_2e2_over_h_per_nm_of_width": 7.92, "per_area_of_the_cross_section_per_fOhm_m2": 3.07, "the_bulk's_per_fOhm_m2": 1.68, "over_the_bulk's": 1.83, "quanta_with_the_chemical_potential_shifted_by_eV": {"-0.2": 7.42, "-0.1": 7.67, "+0.1": 8.06, "+0.2": 8.02}, "percent_in_the_up_spin": 20, "conductivity_over_the_bulk's_if_all_states_had_one_lifetime": 2.1}}, "density_of_states_at_the_chemical_potential_per_eV_and_atom_of_the_conductor": 1.85, "the_bulk's_density_of_states": 1.17, "work_function_eV": 5.15, "excess_energy_eV_per_atom": 1.727, "excess_energy_per_nominal_surface_J_m2": 2.67, "moments_in_the_atoms'_spheres_muB": {"least": 1.91, "most": 1.91, "sum": 1.91}}, "r²SCAN": {"lengths_scaled_by": 1.0144, "ballistic_conductance_along": {"[10-1]": {"in_quanta_of_2e2_over_h_per_nm_of_width": 5.97, "per_area_of_the_cross_section_per_fOhm_m2": 2.28, "the_bulk's_per_fOhm_m2": 1.3, "over_the_bulk's": 1.76, "quanta_with_the_chemical_potential_shifted_by_eV": {"-0.2": 6.4, "-0.1": 6.41, "+0.1": 5.77, "+0.2": 5.65}, "percent_in_the_up_spin": 30, "conductivity_over_the_bulk's_if_all_states_had_one_lifetime": 1.78}, "[1-21]": {"in_quanta_of_2e2_over_h_per_nm_of_width": 5.84, "per_area_of_the_cross_section_per_fOhm_m2": 2.23, "the_bulk's_per_fOhm_m2": 1.27, "over_the_bulk's": 1.76, "quanta_with_the_chemical_potential_shifted_by_eV": {"-0.2": 6.23, "-0.1": 6.3, "+0.1": 5.56, "+0.2": 5.45}, "percent_in_the_up_spin": 28, "conductivity_over_the_bulk's_if_all_states_had_one_lifetime": 1.78}}, "density_of_states_at_the_chemical_potential_per_eV_and_atom_of_the_conductor": 2.1, "the_bulk's_density_of_states": 0.623, "work_function_eV": 4.38, "excess_energy_eV_per_atom": 1.66, "excess_energy_per_nominal_surface_J_m2": 2.49, "moments_in_the_atoms'_spheres_muB": {"least": 2.02, "most": 2.02, "sum": 2.02}}, "RPBE": {"lengths_scaled_by": 1.0254, "ballistic_conductance_along": {"[10-1]": {"in_quanta_of_2e2_over_h_per_nm_of_width": 7.9, "per_area_of_the_cross_section_per_fOhm_m2": 2.99, "the_bulk's_per_fOhm_m2": 1.59, "over_the_bulk's": 1.87, "quanta_with_the_chemical_potential_shifted_by_eV": {"-0.2": 7.33, "-0.1": 7.61, "+0.1": 8.07, "+0.2": 8.07}, "percent_in_the_up_spin": 22, "conductivity_over_the_bulk's_if_all_states_had_one_lifetime": 2.03}, "[1-21]": {"in_quanta_of_2e2_over_h_per_nm_of_width": 7.7, "per_area_of_the_cross_section_per_fOhm_m2": 2.91, "the_bulk's_per_fOhm_m2": 1.6, "over_the_bulk's": 1.82, "quanta_with_the_chemical_potential_shifted_by_eV": {"-0.2": 7.14, "-0.1": 7.4, "+0.1": 7.89, "+0.2": 7.82}, "percent_in_the_up_spin": 21, "conductivity_over_the_bulk's_if_all_states_had_one_lifetime": 2.03}}, "density_of_states_at_the_chemical_potential_per_eV_and_atom_of_the_conductor": 2.03, "the_bulk's_density_of_states": 1.24, "work_function_eV": 4.8, "excess_energy_eV_per_atom": 1.372, "excess_energy_per_nominal_surface_J_m2": 2.01, "moments_in_the_atoms'_spheres_muB": {"least": 2.01, "most": 2.01, "sum": 2.01}}}, "agreement_on_the_conductance_per_area": {"[10-1]": {"range_across_methods_as_percent_of_their_mean": 31, "it_is": "above the bulk's in every method"}, "[1-21]": {"range_across_methods_as_percent_of_their_mean": 31, "it_is": "above the bulk's in every method"}}, "inside_the_film": {"about": "In PBEsol. The shares of the conductance along [10-1] weigh each state by its projections on the atoms' spheres, which favour d orbitals.", "layers": 1, "percent_of_the_conductance_by_layer_from_the_top": [["Co", 100.0]]}, "structure_in_PBEsol": {"repeat_A": [[2.4482, 0.0, 0.0], [1.2241, 2.1202, 0.0]], "currents'_directions": {"[10-1]": [1.0, 0.0, 0.0], "[1-21]": [0.0, -1.0, 0.0]}, "atoms_A": [["Co", 0.0, 0.0, 7.5]], "their_moments_muB": [1.86]}, "run_times": ["PBEsol relaxation of a bulk crystal, in VASP, 2 runs (1 atoms): 10 to 25 s each on 16 vCPUs (AMD EPYC).", "PBEsol bands of a bulk crystal, in VASP (1 atoms): 62 s on 16 vCPUs (AMD EPYC).", "r²SCAN relaxation of a bulk crystal, in VASP, 2 runs (1 atoms): 33 to 88 s each on 16 vCPUs (AMD EPYC, Intel Xeon).", "r²SCAN bands of a bulk crystal, in VASP (1 atoms): 615 s on 16 vCPUs (Intel Xeon).", "RPBE relaxation of a bulk crystal, in VASP, 2 runs (1 atoms): 8 to 26 s each on 16 vCPUs (AMD EPYC, Intel Xeon).", "RPBE bands of a bulk crystal, in VASP (1 atoms): 93 s on 16 vCPUs (AMD EPYC).", "PBEsol relaxation of a film, in VASP, 3 runs (1 atoms): 18 to 20 s each on 16 vCPUs (AMD EPYC, Intel Xeon).", "PBEsol single point of a film, in VASP, 2 runs (1 atoms): 20 to 36 s each on 16 vCPUs (AMD EPYC, Intel Xeon).", "PBEsol bands of a film, in VASP (1 atoms): 277 s on 16 vCPUs (AMD EPYC).", "PBEsol single point of a bulk crystal, in VASP (1 atoms): 74 s on 16 vCPUs (AMD EPYC).", "r²SCAN bands of a film, in VASP (1 atoms): 506 s on 16 vCPUs (AMD EPYC).", "r²SCAN single point of a film, in VASP (1 atoms): 89 s on 16 vCPUs (Intel Xeon).", "r²SCAN single point of a bulk crystal, in VASP (1 atoms): 215 s on 16 vCPUs (AMD EPYC).", "RPBE bands of a film, in VASP (1 atoms): 130 s on 16 vCPUs (AMD EPYC).", "RPBE single point of a film, in VASP (1 atoms): 37 s on 16 vCPUs (AMD EPYC).", "RPBE single point of a bulk crystal, in VASP (1 atoms): 97 s on 16 vCPUs (AMD EPYC)."]}